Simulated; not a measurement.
{"formula": "BaB2S4", "space_group": "Cc", "property": "Pockels effect", "method": {"name": "r²SCAN perturbation theory for χ⁽²⁾, the Raman tensors, the Born charges and the vibrations at Γ, in a clamped cell at 0 K and at low optical frequency", "program": "The DFT code, with our own scripts for combining those by Veithen, Gonze and Ghosez's formula", "known_error": "In our tests on ten bulk crystals with gaps over 1.5 eV in r²SCAN, a main entry was typically 16% from the measured one and 0.6 to 1.3 times it, but three or four times off against films of AlN and GaN, and other entries were rougher."}, "notes": ["r is in Voigt's notation, with x along a, y along b and z normal to both. Symmetry gives the entries that aren't listed, and all change sign in the inverted crystal.", "Each largest value is over all polarisations of the light and directions of the field. The field's sense, which isn't given, is the one that makes r positive, and its parts' signs follow that.", "A field E changes the refractive index n by −n³rE/2.", "The electrons' and the ions' parts are given for the six largest entries only.", "The remaining notes are on the crystal's structure and ground state.", "The gap in r²SCAN is typically 20 to 30% too narrow, by our tests."], "structure": {"cell": {"a": 6.744, "b": 15.818, "c": 6.059, "beta": 110.32}, "sites": [["Ba", "4a", 0, 0.1539, 0], ["B", "4a", 0.0714, 0.481, 0.9009], ["B", "4a", 0.312, 0.1331, 0.5866], ["S", "4a", 0.1202, 0.2154, 0.5373], ["S", "4a", 0.2484, 0.4875, 0.7144], ["S", "4a", 0.3165, 0.0497, 0.7935], ["S", "4a", 0.4771, 0.1351, 0.4037]], "relaxed_in": "r²SCAN", "starting_structure": "a measured one from the Crystallography Open Database"}, "values": {"largest_r_pm_per_V": 3.66, "largest_n3r_pm_per_V": 37.5, "largest_n3r_over_the_permittivity_along_the_field_pm_per_V": 4.27, "of_the_largest_r": {"light_polarised": "at θ = 60° from z and φ = 180° from x", "field": "at θ = 52° from z and φ = 180° from x", "electrons_part_pm_per_V": 2.06, "ions_part_pm_per_V": 1.6, "clamped_permittivity_along_the_field": 8.79, "vibrations_that_give_most": [{"frequency_cm-1": 88, "part_pm_per_V": 0.79, "kinetic_energy": "54% on Ba and 39% on S"}, {"frequency_cm-1": 171, "part_pm_per_V": 0.44, "kinetic_energy": "91% on S"}]}, "r_pm_per_V": {"r21": 2.36, "r62": 2.31, "r13": 1.71, "r11": -1.66, "r51": 1.58, "r53": -1.56, "r33": -1.52, "r31": -1.05, "r23": 0.62, "r42": 0.19}, "electrons_parts_pm_per_V": {"r21": 1.56, "r62": 1.64, "r13": 0.94, "r11": -0.62, "r51": 0.92, "r53": -1.12}, "ions_parts_pm_per_V": {"r21": 0.8, "r62": 0.68, "r13": 0.78, "r11": -1.03, "r51": 0.66, "r53": -0.44}, "refractive_indices_for_light_polarised": {"at θ = 55° from z and φ = 0° from x": 2.043, "along b": 2.143, "at θ = 35° from z and φ = 180° from x": 2.199}}, "ground_state": {"method": "r²SCAN", "program": "dft", "energy_above_hull_meV_per_atom": 0, "magnetic_order": "none"}, "notes_on_the_results": {"notes": ["The electrons' response keeps r²SCAN's own gap, which is about 3.2 eV on its k-mesh, though a mesh can miss the band edges. The cell is clamped, as above its acoustic resonances, so the part that a piezoelectric strain adds is left out.", "The product n³r is largest for about the same light and field as r.", "The ratio of n³r to the clamped permittivity along the field is largest for about the same light and field as r."]}, "run_times": {"this_property": ["r²SCAN DFPT Raman tensors and χ⁽²⁾ with their ground state (14 atoms, 3×3×3 k-mesh, 4×4×4 k-mesh for the density and further k-points of its own for the field's response): 71 s on 16 vCPUs (AMD EPYC).", "r²SCAN DFPT Γ-point phonons, permittivity and Born charges with their ground state (14 atoms, 36 k-points, further k-points of its own for the field's response): 41 s on 16 vCPUs (AMD EPYC).", "Together these used 30 vCPU-minutes."]}}